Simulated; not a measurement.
{"material": "amorphous Ge₄₄Si₂₆Se₃₀", "family": "infrared chalcogenide glasses", "design": {"base": "Ge", "second": "Se", "second_percent": 30, "third": "Si", "third_percent": 26, "fourth": null, "fourth_percent": 0}, "nominal_atomic_percent": {"Ge": 44.0, "Se": 30.0, "Si": 26.0}, "method": "One cell of this glass, which learned potentials quenched from the melt and DFT then relaxed. One cell's values scatter about the glass's. The melts were cooled under a load, which was chosen to bring six trial glasses near their measured densities. So fast a quench leaves more disorder than a real glass has, and the composition may really crystallise or unmix. VASP then calculated the cells in r²SCAN+rVV10 at one k-point, without spin. A cell counts as relaxed if no force is over 0.15 eV/Å. A learned potential proposes how the ions follow a strain or a field, and directions in which it slides are pinned. That can leave one cell's modulus a fifth too high. The moduli are Voigt's averages, an upper bound. Neighbours are counted within 0.4 Å of the sum of their covalent radii but not across four-membered rings, and their means are over the atoms. The mean bond length averages each kind of bond's median. The formation energy is from the elements' crystals and molecules, whose runs had their own cutoff and k-meshes, with no correction. The electrons' responses are plain r²SCAN's. The spectrum is of independent electrons on a finer mesh, with the empty bands raised by HSE06's shift. Tauc's line is fitted where α is 100,000 to 400,000 per cm. The index is at 1550 nm, from that spectrum alone. The index leaves out the defects' absorption, below the Tauc gap or under 0.25 eV in r²SCAN. From that cut up to the foot of the range of Tauc's fit, or to 0.2 eV above the cut if that is higher, ε₂ is capped by a curve of Tauc's form, (1 − cut/E)², which is scaled to meet the spectrum there, so that ε₂ falls to zero with no step. That shape is a choice. The cut, and the share of ε₂ that the cap keeps, are the whole glass's. A nearly gapless cell's index can be a fifth from the others'.", "check_against_measurements": {"summary": "Against measurements on chalcogenide films and glasses, this method's mean error, and its root-mean-square error in a change, were: density 3% low and 4% (32 cases, and 1 with no value); Young's modulus 14% low and 20% (32 cases); index 7% high and 11% (18 cases); dielectric constant κ 4% high and 24% (8 cases, and 2 with no value); Tauc gap 22% low and 29% (27 cases). Over amorphous materials of all sorts, they were 1% high and 2% for 50 bond lengths, and 1% high and 13% for 53 coordination numbers. Between like materials the Tauc gap did no better than predicting no change. There were too few cases to judge dielectric constant κ. No formation energy or thermal conductivity was compared. The check didn't have the cap on the spectrum, so the errors with that are untested.", "properties": {"density": {"bar": "met", "least_change_taken_as_resolved": "10%"}, "Young's modulus": {"bar": "missed, with an error in a change of 20%, against a bar of 13% and 44% for predicting no change", "least_change_taken_as_resolved": "22%"}, "refractive index": {"bar": "missed, with an error in a change of 11%, against a bar of 3.5% and 22% for predicting no change", "least_change_taken_as_resolved": "13%"}, "mean bond length": {"bar": "missed, with an error in a change of 2.7% among films, against a bar of 2% and 22% for predicting no change", "least_change_taken_as_resolved": "4%"}, "mean coordination number": {"bar": "missed, with an error in a change of 13% (15% among films), against a bar of 10% and 69% for predicting no change", "least_change_taken_as_resolved": "17%"}}, "failed": {"Tauc gap, between like materials": "an error in a change of 29%, against a bar of 9% and 24% for predicting no change"}}, "atoms_in_the_cell": {"Ge": 44, "Se": 30, "Si": 26}, "density_g_per_cm3": 4.304, "youngs_modulus_gpa": null, "mean_coordination": 3.4, "mean_bond_length_angstrom": 2.416, "formation_energy_ev_per_atom": -0.018, "refractive_index": 3.754, "tauc_gap_ev": 0.772, "bulk_modulus_gpa": null, "shear_modulus_gpa": null, "hse06_gap_between_levels_at_gamma_ev": 0.586, "failures": ["It gave no response to a field. Its ε∞ was very uneven or far too large, as a level in the gap can make it, and is left out."], "structure_from_the_learned_potential": {"cubic_cell_side_angstrom": 13.472, "positions_angstrom": {"Ge": [[11.094, 0.106, 11.168], [11.921, 3.408, 0.988], [2.398, 12.203, 1.817], [8.502, 4.723, 12.02], [6.857, 2.454, 3.575], [4.188, 0.252, 2.705], [6.92, 11.024, 4.048], [1.543, 7.144, 13.135], [4.767, 5.707, 12.196], [1.791, 8.603, 3.065], [9.307, 2.598, 3.447], [11.16, 1.072, 4.214], [1.123, 10.767, 12.563], [3.569, 10.122, 2.446], [12.752, 3.547, 7.019], [8.421, 12.316, 2.546], [11.437, 8.663, 6.929], [5.443, 4.526, 3.328], [9.871, 2.079, 1.038], [7.653, 7.727, 5.588], [3.667, 2.752, 3.378], [6.516, 0.661, 1.921], [6.806, 6.118, 10.87], [10.724, 13.288, 0.111], [5.791, 11.785, 9.112], [13.443, 9.045, 8.418], [4.849, 1.012, 11.721], [0.354, 11.022, 9.997], [9.997, 0.819, 7.5], [8.351, 2.36, 12.587], [12.804, 4.377, 3.093], [9.933, 7.315, 8.481], [10.434, 10.814, 5.886], [1.308, 1.588, 9.618], [1.776, 4.519, 3.16], [3.071, 4.625, 10.776], [10.061, 11.918, 8.102], [11.576, 3.61, 9.223], [0.873, 5.276, 11.675], [8.827, 0.938, 10.707], [3.803, 12.675, 7.871], [5.606, 4.291, 0.743], [7.875, 10.67, 8.252], [6.461, 0.515, 9.92]], "Se": [[1.919, 8.768, 7.054], [3.699, 11.489, 5.826], [10.663, 5.8, 12.19], [8.634, 6.588, 3.696], [13.054, 12.552, 0.471], [13.062, 8.62, 13.328], [13.027, 1.9, 2.791], [5.995, 10.891, 13.039], [5.685, 2.548, 8.788], [11.508, 7.883, 3.079], [2.875, 5.011, 8.414], [6.323, 8.001, 1.709], [2.763, 2.166, 6.02], [13.387, 12.937, 6.898], [7.848, 5.268, 0.745], [7.55, 8.271, 11.53], [2.248, 5.57, 5.288], [9.205, 11.472, 0.408], [8.114, 0.076, 6.213], [13.357, 6.68, 9.827], [0.924, 12.087, 3.84], [1.947, 2.372, 13.336], [9.297, 2.643, 9.003], [3.647, 9.071, 10.475], [6.175, 6.236, 8.577], [2.479, 6.549, 1.844], [8.264, 4.16, 6.406], [3.216, 12.588, 11.705], [10.526, 9.829, 11.112], [5.279, 7.818, 5.292]], "Si": [[4.756, 10.989, 11.132], [2.938, 2.328, 11.215], [1.438, 12.845, 8.725], [10.677, 12.202, 3.715], [1.221, 7.614, 5.192], [11.498, 11.561, 9.953], [13.415, 3.226, 12.583], [8.104, 6.236, 7.377], [11.853, 5.001, 5.241], [12.365, 7.303, 5.175], [12.084, 1.334, 6.413], [6.177, 2.006, 13.467], [6.215, 1.101, 5.445], [5.235, 12.647, 4.587], [5.516, 9.201, 3.493], [4.769, 9.234, 0.585], [12.634, 2.005, 10.717], [9.588, 4.718, 4.632], [13.134, 9.185, 2.135], [11.204, 5.877, 9.965], [3.748, 7.891, 12.448], [4.651, 1.365, 7.138], [8.814, 9.0, 9.774], [1.568, 3.233, 7.801], [12.658, 11.47, 2.517], [8.146, 10.07, 5.884]]}}, "structure_relaxed_by_dft": {"cubic_cell_side_angstrom": 13.442, "positions_angstrom": {"Ge": [[11.069, 0.128, 11.144], [11.971, 3.156, 1.139], [2.39, 12.087, 1.756], [8.572, 4.75, 11.926], [6.73, 2.402, 3.45], [4.104, 0.224, 2.599], [6.939, 11.068, 3.97], [1.465, 6.979, 13.026], [4.72, 5.688, 12.131], [1.783, 8.556, 3.054], [9.238, 2.454, 3.478], [11.148, 0.973, 4.263], [1.088, 10.751, 12.517], [3.576, 10.055, 2.453], [12.739, 3.554, 7.06], [8.488, 12.401, 2.546], [11.371, 8.693, 6.817], [5.38, 4.511, 3.301], [9.845, 1.961, 1.091], [7.694, 7.75, 5.556], [3.616, 2.639, 3.299], [6.394, 0.6, 1.781], [6.79, 6.08, 10.807], [10.673, 13.187, 0.102], [5.83, 11.756, 9.094], [13.343, 9.114, 8.26], [4.91, 1.069, 11.606], [0.35, 10.974, 9.921], [9.874, 0.918, 7.514], [8.348, 2.417, 12.62], [12.764, 4.339, 3.127], [9.961, 7.296, 8.423], [10.42, 10.812, 5.858], [1.265, 1.577, 9.676], [1.79, 4.479, 3.068], [2.871, 4.612, 10.906], [10.033, 11.957, 8.068], [11.669, 3.698, 9.333], [0.552, 5.161, 11.638], [8.844, 1.057, 10.69], [3.815, 12.671, 7.861], [5.616, 4.373, 0.721], [7.887, 10.648, 8.229], [6.517, 0.533, 9.838]], "Se": [[1.9, 8.807, 6.926], [3.673, 11.485, 5.812], [10.73, 5.846, 12.103], [8.612, 6.542, 3.655], [13.037, 12.592, 0.484], [13.054, 8.647, 13.265], [13.103, 1.806, 2.976], [6.002, 10.778, 13.009], [5.717, 2.597, 8.749], [11.497, 7.831, 3.002], [2.874, 4.965, 8.519], [6.291, 7.944, 1.701], [2.684, 2.172, 6.096], [13.261, 12.887, 6.973], [7.904, 5.282, 0.717], [7.552, 8.229, 11.484], [2.241, 5.499, 5.243], [9.231, 11.346, 0.462], [7.949, 0.105, 6.315], [0.001, 7.107, 9.645], [0.988, 12.011, 3.846], [2.026, 1.992, 13.398], [9.335, 2.827, 9.056], [3.57, 9.099, 10.422], [6.156, 6.26, 8.523], [2.463, 6.538, 1.793], [8.108, 4.15, 6.345], [3.296, 12.583, 11.724], [10.472, 9.851, 11.091], [5.302, 7.877, 5.325]], "Si": [[4.778, 10.961, 11.112], [2.913, 2.287, 11.251], [1.427, 12.832, 8.722], [10.687, 12.067, 3.723], [1.211, 7.541, 5.164], [11.47, 11.557, 9.91], [0.096, 3.108, 12.792], [8.104, 6.225, 7.334], [11.768, 4.961, 5.266], [12.31, 7.268, 5.119], [12.028, 1.342, 6.461], [6.111, 2.108, 13.406], [6.124, 1.122, 5.387], [5.177, 12.638, 4.523], [5.547, 9.202, 3.485], [4.719, 9.146, 0.565], [12.608, 2.033, 10.851], [9.52, 4.64, 4.608], [13.129, 9.174, 2.095], [11.433, 6.035, 9.911], [3.657, 7.857, 12.364], [4.611, 1.412, 7.13], [8.815, 8.962, 9.726], [1.572, 3.203, 7.881], [12.681, 11.457, 2.526], [8.126, 10.12, 5.835]]}}, "notes_on_the_results": {"why_null": "Values of youngs_modulus_gpa, bulk_modulus_gpa and shear_modulus_gpa that aren't known to be sound are left out."}, "run_times": ["melt and quench on a learned NEP in LAMMPS, and an anneal on PET-MAD-S 1.6, 6 runs (100 atoms): 958 to 1,018 s each on 4 vCPUs (Intel Xeon).", "r²SCAN+rVV10 relaxation in VASP, 6 runs (100 atoms): 232 to 1,018 s each on 16 vCPUs (AMD EPYC, Intel Xeon).", "r²SCAN response to a field in VASP, 4 runs (100 atoms): 897 to 2,102 s each on 16 vCPUs (AMD EPYC, Intel Xeon).", "r²SCAN+rVV10 force constants in VASP, 4 runs (100 atoms): 338 to 516 s each on 16 vCPUs (AMD EPYC, Intel Xeon).", "r²SCAN+rVV10 elastic constants in VASP, 6 runs (100 atoms): 521 to 892 s each on 16 vCPUs (AMD EPYC, Intel Xeon).", "HSE06 levels in VASP, 4 runs (100 atoms): 95 to 151 s each on 16 vCPUs (AMD EPYC, Intel Xeon).", "r²SCAN optical spectrum in VASP, 4 runs (100 atoms): 311 to 354 s each on 16 vCPUs (AMD EPYC, Intel Xeon)."]}